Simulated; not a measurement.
{"formula": "CaRhIrGe2", "space_group": "I-4m2", "property": "Bader charges", "method": {"name": "r²SCAN, with Bader's analysis of the density", "program": "our DFT code", "known_error": "In our tests on over 100 crystals, our DFT code's and VASP's mean charges of an element differed by 0.01 e in the median, and by about 0.3 e at most, in perchlorates, where our DFT code's match a calculation with all the electrons."}, "notes": ["A Bader charge is not an oxidation state: in a salt it's usually smaller, and in an alloy it also counts how the atoms share the space.", "Our own script averages the atoms' charges, and gives any maximum of the density on a bond between two like atoms of a non-metal or metalloid to those atoms.", "Electrons between the atoms, as in an electride, count as an atom's unless the density has a maximum there.", "The values leave out spin–orbit coupling."], "structure": {"cell": {"a": 4.151, "c": 10.388}, "sites": [["Ca", "2a", 0, 0, 0], ["Rh", "2c", 0, 0.5, 0.25], ["Ir", "2d", 0, 0.5, 0.75], ["Ge", "4e", 0, 0, 0.3741]], "relaxed_in": "r²SCAN", "starting_structure": "a calculated one from the Open Quantum Materials Database"}, "values": {"mean_charges_e": {"Ca": 1.44, "Rh": -0.56, "Ir": -0.95, "Ge": 0.03}, "mean_basin_volumes_Å3": {"Ca": 13.3, "Rh": 19.1, "Ir": 22.3, "Ge": 17.4}}, "ground_state": {"method": "r²SCAN", "program": "our DFT code", "energy_above_hull_meV_per_atom": 0, "magnetic_order": "none"}, "run_times": {"this_property": ["Our DFT code, r²SCAN single point with Bader charges (5 atoms, 972 k-points): 21 s on 4 vCPUs (AMD EPYC)."]}}